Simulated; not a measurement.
{"material": "amorphous Hf₅₂Y₄₈ oxide", "family": "amorphous high-κ oxides", "design": {"base": "Y", "second": "Hf", "second_percent": 52, "third": null, "third_percent": 0, "fourth": null, "fourth_percent": 0, "nitrogen": 0}, "nominal_atomic_percent": {"Hf": 18.84, "O": 63.77, "Y": 17.39}, "method": "One cell of this glass, which learned potentials quenched from the melt and DFT then relaxed. One cell's values scatter about the glass's. Springs kept the hot anions from pairing. So fast a quench leaves more disorder than a real glass has, and the composition may really crystallise or unmix. VASP then calculated the cells in r²SCAN+rVV10 at one k-point, without spin. A cell counts as relaxed if no force is over 0.15 eV/Å. A learned potential proposes how the ions follow a strain or a field, and directions in which it slides are pinned. That can leave one cell's modulus a fifth too high. The moduli are Voigt's averages, an upper bound. Neighbours are counted within 1.32 times the cation's usual distance to its three nearest anions, and their means are over the cations. The mean bond length averages each kind of bond's median. The formation energy is from the elements' crystals and molecules, whose runs had their own cutoff and k-meshes, with no correction. The electrons' responses are plain r²SCAN's. The spectrum is of independent electrons on a finer mesh, with the empty bands raised by HSE06's shift. Tauc's line is fitted where α is 30,000 to 200,000 per cm, and no gap is given where it ends well below the cells' lowest transitions. The index is at 633 nm, from ε∞ in a finite field, with that spectrum's dispersion.", "check_against_measurements": {"summary": "Against measurements on dense films and bulk glasses of oxides and oxynitrides, this method's mean error, and its root-mean-square error in a change, were: density 1% low and 5% (45 cases); Young's modulus 18% low and 21% (29 cases); index 1% high and 3% (34 cases); dielectric constant κ 3% low and 37% (76 cases); Tauc gap 13% low and 23% (31 cases, and 1 with no value). Over amorphous materials of all sorts, they were 1% high and 2% for 50 bond lengths, and 1% high and 13% for 53 coordination numbers. No formation energy or thermal conductivity was compared.", "properties": {"density": {"bar": "met", "least_change_taken_as_resolved": "12%"}, "Young's modulus": {"bar": "missed, with an error in a change of 21% (23% among films), against a bar of 11% and 64% for predicting no change", "least_change_taken_as_resolved": "26%"}, "refractive index": {"bar": "missed, with an error in a change of 4.1% among films, against a bar of 3.5% and 19% for predicting no change", "least_change_taken_as_resolved": "7%"}, "dielectric constant κ": {"bar": "missed, with an error in a change of 37% (45% among films), against a bar of 15% and 90% for predicting no change", "least_change_taken_as_resolved": "57%"}, "Tauc gap": {"bar": "missed, with an error in a change of 23%, against a bar of 9% and 39% for predicting no change", "least_change_taken_as_resolved": "26%"}, "mean bond length": {"bar": "missed, with an error in a change of 2.7% among films, against a bar of 2% and 22% for predicting no change", "least_change_taken_as_resolved": "4%"}, "mean coordination number": {"bar": "missed, with an error in a change of 13% (15% among films), against a bar of 10% and 69% for predicting no change", "least_change_taken_as_resolved": "17%"}}}, "atoms_in_the_cell": {"Hf": 19, "O": 62, "Y": 16}, "density_g_per_cm3": 7.707, "youngs_modulus_gpa": 119.883, "mean_coordination": 6.543, "mean_bond_length_angstrom": 2.205, "formation_energy_ev_per_atom": -3.81, "static_dielectric_constant": 19.054, "refractive_index": 2.055, "tauc_gap_ev": 5.459, "bulk_modulus_gpa": 102.766, "shear_modulus_gpa": 45.912, "electronic_dielectric_constant": 4.103, "hse06_gap_between_levels_at_gamma_ev": 5.196, "failures": [], "structure_from_the_learned_potential": {"cubic_cell_side_angstrom": 10.804, "positions_angstrom": {"Hf": [[10.007, 0.259, 9.795], [0.035, 8.278, 7.056], [9.825, 8.856, 1.586], [9.646, 10.662, 4.476], [7.489, 8.393, 6.43], [1.67, 3.968, 2.362], [4.325, 3.194, 7.706], [3.134, 8.389, 8.075], [1.904, 8.453, 3.479], [9.463, 5.29, 8.14], [8.461, 8.311, 9.668], [5.899, 6.427, 8.831], [0.257, 3.295, 10.048], [3.905, 3.973, 0.024], [4.045, 6.367, 2.207], [6.19, 3.8, 2.401], [0.791, 0.705, 1.827], [7.18, 4.995, 5.527], [1.761, 5.294, 7.761]], "O": [[8.697, 1.394, 8.748], [5.559, 5.479, 3.632], [9.332, 9.057, 5.799], [4.132, 9.473, 6.759], [6.013, 10.731, 10.573], [7.92, 5.059, 2.147], [7.341, 2.626, 1.028], [8.402, 4.136, 6.889], [0.097, 6.061, 6.713], [9.647, 1.079, 2.818], [2.752, 10.12, 4.061], [0.286, 0.703, 5.657], [4.28, 7.339, 9.554], [3.993, 3.366, 2.116], [7.772, 6.263, 9.594], [0.074, 4.11, 3.748], [4.582, 2.301, 9.977], [0.386, 5.358, 9.607], [4.404, 0.98, 5.089], [2.623, 5.41, 0.932], [2.786, 4.054, 6.485], [5.579, 4.455, 8.958], [2.005, 2.887, 0.313], [8.474, 6.31, 4.747], [0.152, 3.756, 7.849], [3.719, 7.569, 4.021], [10.187, 7.602, 10.606], [7.526, 3.56, 4.186], [6.054, 1.932, 7.702], [6.403, 6.454, 6.888], [5.283, 10.267, 2.533], [6.636, 10.204, 6.289], [0.349, 9.877, 3.016], [6.489, 8.042, 4.779], [2.773, 0.256, 1.188], [2.94, 4.269, 9.035], [3.294, 6.575, 7.051], [8.45, 9.478, 2.991], [2.736, 7.975, 1.581], [5.42, 3.917, 6.014], [5.422, 7.654, 1.689], [8.16, 7.68, 1.011], [2.475, 5.397, 3.55], [3.6, 9.875, 9.429], [1.719, 2.058, 3.012], [0.936, 7.925, 5.145], [0.672, 1.451, 8.957], [8.614, 10.028, 0.126], [6.034, 1.884, 3.107], [10.343, 1.744, 0.485], [8.543, 1.228, 5.389], [1.556, 9.561, 7.356], [3.384, 1.422, 7.752], [1.416, 7.372, 8.59], [9.819, 9.487, 8.564], [5.349, 5.079, 0.901], [9.013, 3.984, 9.743], [6.755, 8.58, 8.505], [9.039, 7.308, 7.77], [0.4, 10.014, 0.408], [0.075, 7.285, 2.452], [10.728, 4.259, 1.193]], "Y": [[6.416, 1.774, 5.41], [3.891, 1.238, 2.932], [7.084, 2.704, 9.601], [2.718, 1.031, 9.84], [10.614, 6.11, 4.436], [2.44, 0.336, 6.082], [4.446, 9.357, 0.673], [9.118, 5.68, 0.517], [1.441, 7.041, 10.777], [9.248, 3.178, 2.671], [9.883, 2.038, 6.958], [7.115, 0.349, 1.641], [5.54, 10.636, 8.277], [7.189, 7.204, 2.899], [4.909, 9.479, 4.659], [3.897, 5.539, 5.253]]}}, "structure_relaxed_by_dft": {"cubic_cell_side_angstrom": 10.775, "positions_angstrom": {"Hf": [[9.976, 0.261, 9.756], [0.029, 8.254, 7.039], [9.803, 8.834, 1.569], [9.616, 10.614, 4.451], [7.472, 8.344, 6.413], [1.676, 3.958, 2.351], [4.296, 3.187, 7.671], [3.12, 8.381, 8.056], [1.909, 8.426, 3.468], [9.418, 5.268, 8.125], [8.42, 8.291, 9.645], [5.851, 6.421, 8.814], [0.28, 3.293, 10.011], [3.896, 3.965, 0.012], [4.041, 6.345, 2.2], [6.177, 3.799, 2.401], [0.795, 0.695, 1.808], [7.156, 4.98, 5.515], [1.744, 5.286, 7.743]], "O": [[8.658, 1.38, 8.714], [5.552, 5.47, 3.624], [9.305, 9.027, 5.775], [4.115, 9.448, 6.73], [6.033, 10.728, 10.529], [7.92, 5.063, 2.162], [7.337, 2.632, 1.038], [8.37, 4.106, 6.87], [0.082, 6.042, 6.694], [9.575, 1.029, 2.756], [2.747, 10.103, 4.04], [0.281, 0.684, 5.624], [4.234, 7.318, 9.59], [3.974, 3.381, 2.116], [7.737, 6.225, 9.552], [0.075, 4.088, 3.742], [4.575, 2.283, 9.96], [0.362, 5.361, 9.575], [4.388, 0.995, 5.085], [2.612, 5.396, 0.916], [2.768, 4.066, 6.45], [5.5, 4.454, 8.944], [2.01, 2.868, 0.329], [8.455, 6.318, 4.779], [0.15, 3.744, 7.829], [3.716, 7.556, 4.018], [10.155, 7.592, 10.564], [7.508, 3.552, 4.166], [6.034, 1.948, 7.676], [6.37, 6.415, 6.871], [5.287, 10.246, 2.526], [6.636, 10.175, 6.27], [0.348, 9.845, 3.007], [6.454, 7.998, 4.777], [2.774, 0.244, 1.182], [2.868, 4.201, 9.01], [3.35, 6.546, 7.099], [8.426, 9.402, 2.999], [2.738, 7.958, 1.581], [5.399, 3.909, 5.993], [5.418, 7.638, 1.702], [8.126, 7.664, 0.982], [2.471, 5.402, 3.537], [3.616, 9.848, 9.403], [1.699, 2.044, 3.002], [0.948, 7.904, 5.144], [0.668, 1.446, 8.915], [8.61, 10.004, 0.141], [6.009, 1.889, 3.102], [10.336, 1.74, 0.472], [8.529, 1.236, 5.337], [1.542, 9.548, 7.361], [3.384, 1.408, 7.731], [1.408, 7.348, 8.548], [9.773, 9.461, 8.53], [5.343, 5.074, 0.896], [8.992, 3.954, 9.724], [6.702, 8.532, 8.489], [9.0, 7.29, 7.752], [0.422, 9.976, 0.388], [0.091, 7.26, 2.429], [10.709, 4.242, 1.188]], "Y": [[6.404, 1.776, 5.397], [3.879, 1.237, 2.926], [7.056, 2.684, 9.585], [2.711, 1.021, 9.812], [10.589, 6.088, 4.42], [2.428, 0.334, 6.063], [4.449, 9.333, 0.673], [9.099, 5.661, 0.508], [1.446, 7.046, 10.752], [9.224, 3.151, 2.658], [9.854, 2.026, 6.926], [7.119, 0.365, 1.643], [5.528, 10.619, 8.246], [7.19, 7.2, 2.899], [4.909, 9.463, 4.642], [3.906, 5.564, 5.253]]}}, "run_times": ["melt and quench on the learned potential PET-MAD-S 1.6 (with VASP's single points, to correct its pressure), 6 runs (97 to 102 atoms): 5,295 to 11,598 s each on 4 vCPUs (AMD EPYC).", "r²SCAN+rVV10 relaxation in VASP, 6 runs (97 to 102 atoms): 322 to 603 s each on 16 vCPUs (AMD EPYC, Intel Xeon).", "r²SCAN response to a field in VASP, 4 runs (97 to 102 atoms): 1,390 to 2,617 s each on 16 vCPUs (AMD EPYC).", "r²SCAN+rVV10 force constants in VASP, 4 runs (97 to 102 atoms): 627 to 921 s each on 16 vCPUs (AMD EPYC).", "r²SCAN+rVV10 elastic constants in VASP, 6 runs (97 to 102 atoms): 1,072 to 1,999 s each on 16 vCPUs (AMD EPYC, Intel Xeon).", "HSE06 levels in VASP, 4 runs (97 to 102 atoms): 266 to 376 s each on 16 vCPUs (AMD EPYC, Intel Xeon).", "r²SCAN optical spectrum in VASP, 4 runs (97 to 102 atoms): 700 to 876 s each on 16 vCPUs (AMD EPYC, Intel Xeon)."]}